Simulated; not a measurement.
{"formula": "C10H10F2N2O4", "space_group": "P2_1", "property": "orbital make-up of the electronic states", "method": {"name": "r²SCAN+rVV10, with Löwdin's projections of the states", "program": "our DFT code", "known_error": "In our tests on 61 crystals, our DFT code and VASP agreed within 0.05 eV on a centre and 1 point on a share nine times in ten, but another choice of orbitals often changes a share by 10 to 60% of itself, and typically moves a centre by 0.1 eV, or by 0.3 for an early metal's d and 0.7 for a metal's p."}, "notes": ["Our DFT code projects the states on free atoms' orbitals, made orthogonal by Löwdin's method, and our own script averages over energy, so counts and shares are approximate.", "A shell's centre is the mean energy of the middle 80% of its filled states, over all its element's atoms, and its marks are the means around their 10% and 90% points. Its count includes its share of the bonds, so a formally empty shell has one too.", "Energies are from the valence-band top, and states are counted down to −12 eV. A shell may have gaps between its marks, so its centre is a mean and needn't be a level. Weight in a distant band can pull a mark far out, and the centre too.", "The shares of the highest filled and the lowest empty state are means over any states that are degenerate with them. Those within 0.3 eV can differ, since a flatter band nearby can outweigh that state.", "The rest of the states lies in shells that aren't named, such as most elements' outer s, or in no orbital, as between the atoms.", "The remaining notes are on the crystal's structure and ground state.", "In a crystal of molecules, the gap in r²SCAN+rVV10 was typically 35 to 45% narrower than by G₀W₀ in our tests."], "caution": "Some of these results are doubtful; see the notes after them.", "structure": {"cell": {"a": 6.42, "b": 6.953, "c": 11.21, "beta": 97.71}, "sites": [["C", "2a", 0.0132, 0, 0.3861], ["C", "2a", 0.1407, 0.3372, 0.312], ["C", "2a", 0.1429, 0.1226, 0.3169], ["C", "2a", 0.1647, 0.4471, 0.9616], ["C", "2a", 0.2416, 0.0098, 0.4283], ["C", "2a", 0.2553, 0.6064, 0.9063], ["C", "2a", 0.3307, 0.8712, 0.2436], ["C", "2a", 0.3846, 0.8634, 0.382], ["C", "2a", 0.3945, 0.2318, 0.8639], ["C", "2a", 0.4103, 0.5741, 0.8389], ["H", "2a", 0.0474, 0.3927, 0.379], ["H", "2a", 0.0684, 0.3841, 0.223], ["H", "2a", 0.1587, 0.1502, 0.9603], ["H", "2a", 0.1981, 0.7495, 0.9205], ["H", "2a", 0.2488, 0.7419, 0.2072], ["H", "2a", 0.293, 0.0858, 0.5114], ["H", "2a", 0.3639, 0.7178, 0.4142], ["H", "2a", 0.3969, 0.4636, 0.2671], ["H", "2a", 0.4858, 0.6888, 0.7958], ["H", "2a", 0.4531, 0.4073, 0.5903], ["O", "2a", 0.0284, 0.4578, 0.0296], ["O", "2a", 0.2018, 0.034, 0.214], ["O", "2a", 0.3507, 0.4065, 0.3384], ["O", "2a", 0.4479, 0.0674, 0.8407], ["N", "2a", 0.2394, 0.2676, 0.9335], ["N", "2a", 0.4864, 0.3936, 0.822], ["F", "2a", 0.0735, 0.3351, 0.6626], ["F", "2a", 0.1228, 0.5849, 0.5479]], "relaxed_in": "r²SCAN+rVV10", "starting_structure": "a measured one from the Crystallography Open Database"}, "values": {"filled_shells": {"C 2p": {"electrons_per_atom": 2.5, "centre_eV": -5.28, "lower_mark_eV": -9.6, "upper_mark_eV": -1.1}, "H 1s": {"electrons_per_atom": 0.6, "centre_eV": -5.62, "lower_mark_eV": -9.7, "upper_mark_eV": -2.0}, "O 2p": {"electrons_per_atom": 4.6, "centre_eV": -3.22, "lower_mark_eV": -7.5, "upper_mark_eV": -0.5}, "N 2p": {"electrons_per_atom": 3.7, "centre_eV": -6.07, "lower_mark_eV": -11.6, "upper_mark_eV": -0.8}, "F 2p": {"electrons_per_atom": 5.3, "centre_eV": -5.85, "lower_mark_eV": -9.5, "upper_mark_eV": -3.4}}, "shares_within_0.3_eV_of_the_valence_band_top_percent": {"O 2p": 40, "C 2p": 39, "N 2p": 12, "F 2p": 4, "H 1s": 3, "the rest": 3}, "shares_within_0.3_eV_of_the_conduction_band_bottom_percent": {"C 2p": 68, "N 2p": 14, "O 2p": 12, "H 1s": 1, "the rest": 5}, "shares_of_the_highest_filled_state_percent": {"C 2p": 43, "O 2p": 34, "N 2p": 17, "F 2p": 3, "H 1s": 2, "the rest": 2}, "shares_of_the_lowest_empty_state_percent": {"C 2p": 68, "N 2p": 13, "O 2p": 13, "H 1s": 1, "the rest": 6}}, "ground_state": {"method": "r²SCAN+rVV10", "program": "our DFT code", "energy_above_hull_meV_per_atom": 303, "magnetic_order": "none"}, "notes_on_the_results": {"notes": ["What a shell has below the lowest energy that is counted, as in the 2s bands of N, O and F, is left out, so its count can be short. That limit may run through a band here, so the marks and centres of N 2p may depend on it.", "The remaining notes are on the crystal's structure and ground state.", "Its volume ends 8% smaller than in the measured structure from which it began. The calculation leaves out thermal and zero-point expansion."]}, "run_times": {"this_property": ["Our DFT code, r²SCAN+rVV10 single point with density of states (56 atoms, 48 k-points, 360-point k-mesh for the density of states): 4.1 min on 16 vCPUs (Intel Xeon)."]}}